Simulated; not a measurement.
{"formula": "Y3Co3Cu", "space_group": "Cmcm", "property": "relaxed structure and formation energy", "method": {"name": "r²SCAN", "program": "dft", "known_error": "On magnetic metals in our tests, it missed measured formation enthalpies by 0.08 eV per atom and volumes by 2% on average. Its competing phases and elements may have used any of our builds. Put on one zero, their energies agreed within 0.13 meV per atom in nine of ten, but about one magnetic run in fifty ended in another state."}, "notes": ["The hull is built from a list of measured and predicted phases of these elements, in the same method. Most of those were relaxed by a learned potential and then loosely by DFT, which in a few left the potential's cell as it was.", "In our tests the cohesive energies of 22 transition metals missed by 0.4 eV per atom on average, and a compound carries its elements' errors in proportion.", "The states at the Fermi level are averaged over about 0.1 eV.", "A label such as Y1 counts that element's sites, in the structure's order.", "The formation energy is relative to hcp Y (ferromagnetic in r²SCAN, unlike the real metal; the moments lower that metal by about 40 meV per Y atom), ferromagnetic fcc Co (lower in r²SCAN than its usual form) and fcc Cu.", "Our list of phases has no other structure of this formula, so none was compared.", "r²SCAN puts the magnetic metals Cr, Fe and Co too low in energy beside many of their compounds, so one that has been made can seem unstable, most of all where that element is among its competing phases. In our tests, the formation energies of CoSb, Co₂P, Zr₂Co, HfCo₂, FeGe, FeSi and Cr₃Si lay about 0.1 to 0.2 eV per atom above measured ones, but those of Pt's alloys with Cr or Fe (CrPt₃, FePt, FePt₃ and Fe₃Pt) lay about as far below.", "r²SCAN can give a metal moments that are too large, or that the real one lacks, and can choose the wrong order."], "values": {"formation_energy_eV_per_atom": -0.117, "energy_above_hull_meV_per_atom": 43, "cohesive_energy_eV_per_atom": 4.46, "band_gap_eV": 0.0, "states_at_fermi_level_per_eV_per_atom": 0.33, "unenhanced_sommerfeld_coefficient_mJ_per_K2_per_mol_of_atoms": 0.78, "density_g_per_cm3": 6.43, "volume_Å3_per_atom": 18.72, "magnetic_order": "antiferromagnetic", "kind_of_order_is_decided_in_this_method": true, "net_moment_μB_per_formula_unit": 0.0, "dimensions_of_bonding": 3, "is_polar": false, "nearest_neighbours_Å": {"Co–Co": 2.3, "Co–Cu": 2.49, "Y–Co": 2.81}, "neighbours": {"Y1": "7 Co (2 at 2.90, 1 at 3.05 and 4 at 3.06 Å), 2 Cu at 3.04 Å and 6 Y (2 at 3.38 and 4 at 3.49 Å)", "Y2": "6 Co at 2.81 to 3.01 Å, 3 Cu (1 at 3.00 and 2 at 3.37 Å) and 6 Y at 3.37 to 3.54 Å", "Co1": "2 Co at 2.30 Å (122° apart) and 7 Y (2 at 2.90, 4 at 2.96 and 1 at 3.05 Å)", "Co2": "2 Co at 2.30 and 2.44 Å, 2 Cu at 2.49 Å and 6 Y at 2.81 to 3.06 Å", "Cu": "4 Co at 2.49 Å and 8 Y (2 at 3.00, 2 at 3.04 and 4 at 3.37 Å) [distorted icosahedron]"}, "lowest_mixture_of_other_formulas": [{"formula": "YCo", "space_group": "R-3m", "share_of_atoms": 0.4, "formation_energy_eV_per_atom": -0.116, "structure_is_from": "the Materials Project"}, {"formula": "Y3Co8", "space_group": "Im-3m", "share_of_atoms": 0.314, "formation_energy_eV_per_atom": -0.14, "structure_is_by_analogy": true}, {"formula": "YCu", "space_group": "Pnma", "share_of_atoms": 0.286, "formation_energy_eV_per_atom": -0.242, "structure_is_from": "the Materials Project"}], "energy_above_that_mixture_meV_per_atom": 43}, "structure": {"cell": {"a": 4.336, "b": 9.942, "c": 12.159}, "sites": [["Y", "4c", 0, 0.0158, 0.25], ["Y", "8f", 0, 0.2737, 0.6045], ["Co", "4c", 0, 0.3224, 0.25], ["Co", "8f", 0, 0.4352, 0.0852], ["Cu", "4a", 0, 0, 0]], "relaxed_in": "r²SCAN", "before_relaxation": {"source": "a calculated one from the Alexandria database", "space_group": "Cmcm", "cell": {"a": 4.241, "b": 9.891, "c": 12.458}, "sites": [["Y", "4c", 0, 0.0092, 0.25], ["Y", "8f", 0, 0.281, 0.6039], ["Co", "4c", 0, 0.3134, 0.25], ["Co", "8f", 0, 0.4294, 0.0884], ["Cu", "4a", 0, 0, 0]]}}, "notes_on_the_results": {"notes": ["DFT reaches this structure both by itself and after a learned potential has taken the relaxation's first steps. No distortion of lower symmetry was looked for, except any that an order of spins or orbitals brings, so the crystal may be unstable against one.", "The relaxed crystal is itself among the listed phases, one from Alexandria."]}, "run_times": {"relaxation_and_ground_state": ["The learned potential PET-OMat, first guess at the structure, which DFT may not use (14 atoms): 8 s on 4 vCPUs (AMD EPYC).", "r²SCAN single point, 3 runs (14 atoms): from 14 s (160 k-points, light settings) to 19 s (40 k-points, spin-polarised) on 4 vCPUs (AMD EPYC), summing to 52 s.", "r²SCAN single point, 23 runs (spin-polarised): from 12 s (14 atoms, 160 k-points, light settings) to 52 s (28 atoms, 192 k-points) on 16 vCPUs (AMD EPYC), summing to 12 min.", "r²SCAN relaxation, 3 runs (spin-polarised): from 20 s (14 atoms, 80 k-points, 5 steps) to 46 s (28 atoms, 84 k-points, 5 steps) on 16 vCPUs (AMD EPYC), summing to 1.7 min.", "r²SCAN single point (14 atoms, 160 k-points, spin-polarised, light settings): 4.5 min on 16 vCPUs (AMD EPYC).", "r²SCAN single point with band energies (28 atoms, 192 k-points, bands at 102 k-points, spin-polarised): 2.1 min on 16 vCPUs (AMD EPYC).", "Together these used 5.6 vCPU-hours."]}}